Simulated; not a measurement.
{"formula": "Na2Tl3Br5", "space_group": "C2/m", "property": "effective masses", "method": {"name": "r²SCAN+rVV10 without spin–orbit coupling or phonons, as the bare bands' conductivity masses, averaged over each edge's carriers at 300 K", "program": "The DFT code and BoltzTraP2 26.3.1", "known_error": "Without spin–orbit coupling, masses in compounds of Tl, Pb, Bi, Po or At can be far off, and in our tests on two lead chalcogenides were about four times the measured ones or more."}, "notes": ["A carrier's mass is the harmonic mean over directions.", "The distance to the next band is the least at one k-point, among the states within 0.1 eV of the edge.", "Spin–orbit coupling on its heavy atoms can change the masses markedly.", "Coordinates of k are in the reciprocal axes of the conventional cell.", "The remaining notes are on the crystal's structure and ground state.", "Without spin–orbit coupling, the gap in r²SCAN+rVV10 of a halide of Tl or Pb is typically about 10% too narrow.", "With spin–orbit coupling a gap in r²SCAN+rVV10 is usually too narrow, so it needn't be nearer the real one than the gap without."], "structure": {"cell": {"a": 14.566, "b": 4.418, "c": 11.374, "beta": 120.82}, "sites": [["Na", "4i", 0.4001, 0, 0.5876], ["Tl", "2a", 0, 0, 0], ["Tl", "4i", 0.214, 0, 0.7976], ["Br", "2c", 0, 0, 0.5], ["Br", "4i", 0.1933, 0, 0.3294], ["Br", "4i", 0.4136, 0, 0.133]], "relaxed_in": "r²SCAN+rVV10", "starting_structure": "a calculated one from the Alexandria database"}, "values": {"electron_mass_mₑ": 0.46, "electron_masses_by_direction_mₑ": {"along b": 0.41, "along a": 0.44, "normal to the ab plane": 0.56}, "electron_density_of_states_mass_mₑ": 0.86, "effective_density_of_conduction_states_at_300_K_per_cm3": 2e+19, "conduction_bottom_at": "zone-boundary point k = (0.5, 0.5, −0.5)", "distance_to_the_next_conduction_band_eV": 1.01, "hole_mass_mₑ": 1.2, "hole_masses_by_direction_mₑ": {"along b": 0.67, "at 9° from c": 1.4, "at 9° from the normal to the bc plane": 2.7}, "hole_density_of_states_mass_mₑ": 1.3, "effective_density_of_valence_states_at_300_K_per_cm3": 3.7e+19, "valence_top_at": "zone-boundary point k = (1, 0, 0)", "distance_to_the_next_valence_band_eV": 0.22}, "ground_state": {"method": "r²SCAN+rVV10", "program": "dft", "energy_above_hull_meV_per_atom": 33, "magnetic_order": "none"}, "run_times": {"this_property": ["r²SCAN+rVV10 single point with band energies, 6 runs (10 atoms, 30 k-points): from 8 s (bands at 131 k-points) to 37 s (bands at 320 k-points) on 16 vCPUs (Intel Xeon), summing to 97 s.", "BoltzTraP2, band interpolation and Boltzmann transport (10 atoms, 3 bands, 680 irreducible k-points): 23 s on 4 vCPUs (Intel Xeon).", "Together these used 27 vCPU-minutes."]}}